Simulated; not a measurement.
{"formula": "Ba3Ag2S4", "space_group": "C2/m", "property": "dielectric response", "method": {"name": "r²SCAN perturbation theory for the field, and r²SCAN+rVV10 finite displacements for the vibrations, at 0 K", "program": "dft", "known_error": "In our tests against measurements, in r²SCAN, electronic permittivities over 5, in transition metals' compounds, were typically 16% too high (12 crystals), and static ones under 20 in those compounds were 13% off (10, mostly measured at room temperature)."}, "notes": ["The indices and the reflectance, at normal incidence, hold well below the gap and above the vibrations, and the polarisability is by Clausius and Mossotti's relation. A single permittivity is a mean over directions, and the single index and the reflectance follow from the mean electronic permittivity. The principal indices are listed lowest first, and the birefringence is their spread.", "Tensors have x along a and y in the plane of a and b, and a Born tensor is that of the atom at its site's listed position, with a row for each direction of the field. An element's sites are numbered in the structure's order.", "The listed frequencies are harmonic, at Γ and transverse, with each degenerate set given once. Stability away from Γ wasn't calculated.", "The remaining notes are on the crystal's structure and ground state.", "r²SCAN+rVV10 puts Cu's and Ag's filled d levels too high, so such a compound's gap is typically 0.6 to 1.1 eV too narrow, and can close."], "values": {"static_permittivity": 15.0, "electronic_permittivity": 5.68, "ionic_permittivity": 9.28, "refractive_index": 2.38, "principal_refractive_indices": [2.366, 2.388, 2.395], "birefringence": 0.028, "reflectance_below_the_gap": 0.167, "electronic_polarisability_Å3_per_formula_unit": 34.3, "static_permittivity_tensor": [[14.6, 0, 1.5], [0, 15.9, 0], [1.5, 0, 14.5]], "electronic_permittivity_tensor": [[5.7, 0, 0.01], [0, 5.73, 0], [0.01, 0, 5.6]], "born_charges_e": [{"site": "Ag", "mean": 0.94, "tensor": [[0.91, 0, 0], [0, 1.14, 0], [0.01, 0, 0.78]]}, {"site": "Ba1", "mean": 2.6, "tensor": [[2.27, 0, 0.54], [0, 2.59, 0], [0.4, 0, 2.95]]}, {"site": "Ba2", "mean": 2.83, "tensor": [[2.96, 0, -0.06], [0, 2.76, 0], [0.04, 0, 2.77]]}, {"site": "S1", "mean": -2.55, "tensor": [[-2.5, 0, -0.13], [0, -2.75, 0], [-0.14, 0, -2.4]]}, {"site": "S2", "mean": -2.53, "tensor": [[-2.5, 0, -0.08], [0, -2.45, 0], [-0.1, 0, -2.63]]}], "infrared_active_frequencies_cm-1": [52, 55, 84, 85, 101, 119, 134, 139, 163, 195, 212, 242], "permittivity_that_each_adds": [0.0, 0.02, 0.18, 0.13, 0.23, 0.8, 2.62, 2.63, 1.4, 0.62, 0.5, 0.16], "other_optical_frequencies_cm-1": [58, 63, 70, 77, 89, 116, 158, 176, 202, 211, 234, 257], "highest_polar_longitudinal_frequency_cm-1": 270}, "structure": {"cell": {"a": 14.461, "b": 4.246, "c": 9.272, "beta": 124.04}, "sites": [["Ag", "4i", 0.3161, 0, 0.625], ["Ba", "2a", 0, 0, 0], ["Ba", "4i", 0.3662, 0, 0.278], ["S", "4i", 0.0833, 0, 0.4015], ["S", "4i", 0.32, 0, 0.9065]], "relaxed_in": "r²SCAN+rVV10", "starting_structure": "a calculated one from the Alexandria database"}, "ground_state": {"method": "r²SCAN+rVV10", "program": "dft", "energy_above_hull_meV_per_atom": 10, "magnetic_order": "none"}, "notes_on_the_results": {"notes": ["Of the 9.28 that the ions add to the mean permittivity, 2.63 comes from the vibration at 139 cm⁻¹ (kinetic energy 78% S and 18% Ba), 2.62 from that at 134 cm⁻¹ (89% S) and 1.40 from that at 163 cm⁻¹ (81% S). The lowest vibration that adds 0.1 or more is at 84 cm⁻¹ (56% Ag and 40% Ba), and adds 0.18. The polar vibrations' mean frequency, weighted by what each adds and taken over inverse squares, is 138 cm⁻¹.", "The lowest optical vibration's kinetic energy is 67% Ag and 29% Ba, and the highest one's 98% S.", "The structure's symmetry forbids piezoelectricity."]}, "run_times": {"this_property": ["r²SCAN+rVV10 finite-difference Γ-point phonons with their ground state (9 atoms, 81 k-points): 56 s on 16 vCPUs (Intel Xeon).", "r²SCAN DFPT permittivity and Born charges with their ground state (9 atoms, 81 k-points, further k-points of its own for the field's response): 24 s on 16 vCPUs (AMD EPYC).", "Together these used 21 vCPU-minutes."]}}